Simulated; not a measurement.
{"formula": "GaSiSe3", "space_group": "C2/m", "property": "orbital make-up of the electronic states", "method": {"name": "r²SCAN+rVV10, with Löwdin's projections of the states", "program": "our DFT code", "known_error": "In our tests on 61 crystals, our DFT code and VASP agreed within 0.05 eV on a centre and 1 point on a share nine times in ten, but another choice of orbitals often changes a share by 10 to 60% of itself, and typically moves a centre by 0.1 eV, or by 0.3 for an early metal's d and 0.7 for a metal's p."}, "notes": ["Our DFT code projects the states on free atoms' orbitals, made orthogonal by Löwdin's method, and our own script averages over energy, so counts and shares are approximate.", "A shell's centre is the mean energy of the middle 80% of its filled states, over all its element's atoms, and its marks are the means around their 10% and 90% points. Its count includes its share of the bonds, so a formally empty shell has one too.", "Energies are from the valence-band top, and states are counted down to −17 eV. A shell may have gaps between its marks, so its centre is a mean and needn't be a level. Weight in a distant band can pull a mark far out, and the centre too.", "The shares of the highest filled and the lowest empty state are means over any states that are degenerate with them. Those within 0.3 eV can differ, since a flatter band nearby can outweigh that state.", "The rest of the states lies in shells that aren't named, such as most elements' outer s, or in no orbital, as between the atoms.", "These states are calculated without spin–orbit coupling, which would split Se 4p.", "The remaining notes are on the crystal's structure and ground state.", "The gap in r²SCAN+rVV10 is typically 20 to 30% too narrow, by our tests."], "values": {"filled_shells": {"Ga 4s": {"electrons_per_atom": 1.1, "centre_eV": -6.04, "lower_mark_eV": -10.8, "upper_mark_eV": -2.1}, "Ga 4p": {"electrons_per_atom": 1.8, "centre_eV": null, "lower_mark_eV": null, "upper_mark_eV": -0.7}, "Si 3p": {"electrons_per_atom": 2.3, "centre_eV": null, "lower_mark_eV": null, "upper_mark_eV": -2.8}, "Se 4p": {"electrons_per_atom": 4.4, "centre_eV": -2.72, "lower_mark_eV": -6.2, "upper_mark_eV": -0.6}}, "shares_within_0.3_eV_of_the_valence_band_top_percent": {"Se 4p": 82, "Ga 4p": 11, "Ga 4s": 3, "Si 3p": 1, "the rest": 3}, "shares_within_0.3_eV_of_the_conduction_band_bottom_percent": {"Se 4p": 40, "Ga 4s": 31, "Ga 4p": 10, "Si 3p": 6, "the rest": 13}, "shares_of_the_highest_filled_state_percent": {"Se 4p": 62, "Ga 4p": 25, "Ga 4s": 6, "Si 3p": 2, "the rest": 5}, "shares_of_the_lowest_empty_state_percent": {"Se 4p": 44, "Ga 4s": 37, "Ga 4p": 6, "Si 3p": 2, "the rest": 11}}, "structure": {"cell": {"a": 14.112, "b": 3.594, "c": 9.752, "beta": 98.57}, "sites": [["Ga", "4i", 0.0775, 0, 0.4628], ["Si", "4i", 0.4118, 0, 0.2057], ["Se", "4i", 0.1332, 0, 0.9375], ["Se", "4i", 0.3232, 0, 0.3848], ["Se", "4i", 0.4253, 0, 0.7286]], "relaxed_in": "r²SCAN+rVV10", "starting_structure": "a calculated one from the Alexandria database"}, "ground_state": {"method": "r²SCAN+rVV10", "program": "our DFT code", "energy_above_hull_meV_per_atom": 74, "magnetic_order": "none"}, "notes_on_the_results": {"notes": ["Part of Ga 4p lies far down, among the s bands, which pull its lower mark down to −13.5 eV, and can pull its centre too, which comes out at −4.71 eV, so neither is given as a value.", "Part of Si 3p lies far down, among the s bands, which pull its lower mark down to −13.3 eV, and can pull its centre too, which comes out at −6.01 eV, so neither is given as a value."]}, "run_times": {"this_property": ["Our DFT code, r²SCAN+rVV10 single point with density of states (10 atoms, 147 k-points, 1,536-point k-mesh for the density of states): 38 s on 16 vCPUs (Intel Xeon)."]}}